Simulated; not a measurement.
{"formula": "Pt5Sb2", "space_group": "C2/c", "property": "electric field gradients and quadrupole couplings", "method": {"name": "r²SCAN", "program": "dft", "known_error": "These runs use's own PAW data, which differ from the ground state's."}, "notes": ["The gradients are for atoms at rest. Vzz is the tensor's principal value of largest size. A coupling is the size of eQVzz/h, for the isotope's tabulated quadrupole moment Q (Stone, IAEA, INDC(NDS)-0833, 2021). A site's number counts its element's sites in the structure's order.", "Spin–orbit coupling is left out, which can move the gradients at and beside Pt and Sb. In our tests it moved some heavy elements' by next to nothing, and Bi's in Bi₂Se₃ by over half."], "caution": "Some of these results are doubtful; see the notes after them.", "values": {"sites": {"Pt1": {"Vzz_1e21_V_per_m2": 7.46, "asymmetry": 0.45, "Vzz_axis": "at 44° to its shortest bond (to Sb)"}, "Pt2": {"Vzz_1e21_V_per_m2": -8.13, "asymmetry": 0.85, "Vzz_axis": "at 83° to its shortest bond (to Sb)"}, "Pt3": {"Vzz_1e21_V_per_m2": -10.3, "asymmetry": 0.17, "Vzz_axis": "towards a neighbouring Pt"}, "Sb": {"Vzz_1e21_V_per_m2": -7.44, "asymmetry": 0.26, "isotope": "121Sb", "quadrupole_coupling_size_MHz": 97.7, "highest_NQR_line_MHz": 28.9}}}, "structure": {"cell": {"a": 11.796, "b": 6.125, "c": 7.412, "beta": 104.02}, "sites": [["Pt", "4e", 0, 0.1172, 0.25], ["Pt", "8f", 0.1158, 0.2086, 0.6104], ["Pt", "8f", 0.1243, 0.2236, 0.9814], ["Sb", "8f", 0.167, 0.4201, 0.3156]], "relaxed_in": "r²SCAN", "starting_structure": "a guess, made by putting other elements into another crystal's structure, and relaxing or resizing it with learned potentials"}, "ground_state": {"method": "r²SCAN", "program": "dft", "energy_above_hull_meV_per_atom": 11, "magnetic_order": "none"}, "notes_on_the_results": {"notes": ["By Löwdin's projections in the DFT code, Pt1's d orbitals hold 9.01 electrons, and dxy + dx²−y² − (dxz + dyz)/2 − dz² is +0.02, with z along the axis of Vzz; Pt2's d orbitals hold 9.02 electrons, and dxy + dx²−y² − (dxz + dyz)/2 − dz² is +0.04, with z along the axis of Vzz; Pt3's d orbitals hold 9.07 electrons, and dxy + dx²−y² − (dxz + dyz)/2 − dz² is +0.10, with z along the axis of Vzz. These counts move charge from anions to cations, so they compare only between sites with like neighbours, and to about 0.03 electron. A positive imbalance makes Vzz more positive, but uneven p orbitals, which aren't counted, often outweigh it.", "The gradient at Pt1, Pt2 and Pt3 is what is left of large parts that cancel.", "At Sb, a coarser mesh of k-points may change the gradient by up to a quarter, or by 0.04 × 10²¹ V/m² where it is small.", "We haven't compared a gradient at Pt1, Pt2 and Pt3 with measurement, so the known error doesn't cover it.", "Where the asymmetry is near 1, Vzz's sign and axis say little.", "The remaining notes are on the crystal's structure and ground state.", "The crystal lies 11 meV per atom above another structure of this formula, one built by analogy with a form of Pt₅Ge₂, in space group Cmcm."]}, "run_times": {"this_property": ["r²SCAN single point with electric field gradients (14 atoms, 810 k-points): 78 s on 16 vCPUs (Intel Xeon).", "r²SCAN single point with electric field gradients on a coarser k-mesh as a check (14 atoms, 384 k-points): 2.5 min on 4 vCPUs (Intel Xeon).", "r²SCAN single point (14 atoms, 384 k-points): 48 s on 16 vCPUs (Intel Xeon).", "Together these used 44 vCPU-minutes."]}}